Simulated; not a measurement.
{"formula": "Ag3Ga2AlSe6", "space_group": "I-4", "property": "vacancy", "of": {"defect": "Ag vacancy", "site": ["Ag", "2c", 0, 0.5, 0.25], "charge": 0}, "method": {"name": "r²SCAN supercell, relaxed in a fixed cell", "program": "dft", "known_error": "In 25 pure metals the vacancy's energy was 0.3 eV from the measured one on average and up to 1.1 eV off, and five vacancies other than O's in compounds with a gap were 0.2 to 1.1 eV too low; no alloy or metallic compound was checked, and of magnetic compounds only two oxides, whose O vacancies were 0.3 and 0.9 eV too high."}, "notes": ["It is in a supercell of 120 atoms that repeats every 13.4 Å.", "In the compound the chemical potential of Ag is at most its element's, and wherever it is lower, the vacancy costs less by as much.", "This functional tends to spread holes that may really be localised, with a distortion and a deep level, and no starting structure was made to localise a single one.", "Only the neutral defect was calculated, though in a crystal with a gap a charged one may cost less.", "An element's sites are numbered in the order in which the structure lists them.", "The remaining notes are on the crystal's structure and ground state.", "r²SCAN puts Cu's and Ag's filled d levels too high, so such a compound's gap is typically 0.6 to 1.1 eV too narrow, and can close."], "caution": "Some of these results are doubtful; see the notes after them.", "values": {"formation_energy_with_its_atom_put_in_its_element_eV": 0.75, "the_same_with_no_atom_moved_eV": 1.07, "element_as": "fcc Ag (space group Fm-3m)", "change_of_net_moment_muB": null}, "structure": {"cell": {"a": 6.013, "c": 32.902}, "sites": [["Ag", "2a", 0, 0, 0], ["Ag", "2c", 0, 0.5, 0.25], ["Ag", "4e", 0, 0, 0.3341], ["Ag", "4f", 0, 0.5, 0.5832], ["Ga", "2b", 0, 0, 0.5], ["Ga", "2d", 0, 0.5, 0.75], ["Ga", "4e", 0, 0, 0.1667], ["Al", "4f", 0, 0.5, 0.0832], ["Se", "8g", 0.2147, 0.2506, 0.1244], ["Se", "8g", 0.2151, 0.251, 0.4581], ["Se", "8g", 0.2182, 0.2505, 0.7918]], "relaxed_in": "r²SCAN", "starting_structure": "a guess, made by putting other elements into another crystal's structure, and relaxing or resizing it with learned potentials"}, "ground_state": {"method": "r²SCAN", "program": "dft", "energy_above_hull_meV_per_atom": 0, "magnetic_order": "none"}, "notes_on_the_results": {"notes": ["Of the sites that DFT relaxed, the cheapest is Ag2.", "Relaxing moves the nearest atoms: 4 Se by 0.21 Å inwards.", "It has no moment in this cell, where both spins share an odd number of electrons equally, though a lone vacancy would have at least one unpaired. The crystal's gap in r²SCAN is 1.13 eV, and the vacancy leaves 1.0 holes in the valence band or near it. Electrons or holes crowd the band of so small a cell, and an estimate of that, 0.13 eV, has been taken off the energy. Even so, the vacancy's energy can lie 0.5 eV from a lone one's.", "A learned potential (PET-OMat) gave DFT its first guesses, and found no other low minimum by pushing the atoms around this vacancy. Also relaxed: Ag4, 0.01 eV higher (its largest move is Se's 0.22 Å); Ag3, 0.02 eV higher (its largest move is Se's 0.22 Å); Ag1, 0.03 eV higher (its largest move is Se's 0.21 Å)."]}, "run_times": {"this_property": ["The learned potential PET-OMat, relaxations of a supercell with a vacancy (119 atoms, 4 defect positions): 82 s on 16 vCPUs (AMD EPYC).", "r²SCAN relaxation in a fixed cell, 5 runs (4 k-points): from 72 s to 91 s (both of those: 119 atoms, 4 steps) on 16 vCPUs (AMD EPYC), summing to 6.7 min.", "r²SCAN single point, 16 runs (119 atoms): from 38 s (4 k-points) to 2.1 min (4 k-points, spin-polarised) on 16 vCPUs (AMD EPYC), summing to 23 min.", "r²SCAN single point, 2 runs (24 atoms): 25 s (20 k-points) and 43 s (45 k-points) on 4 vCPUs (AMD EPYC).", "Together these used 8.4 vCPU-hours.", "Its runs, timed or not, include those on the perfect crystal, but not any shared ones behind its element's energy."]}}